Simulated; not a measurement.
{"formula": "Na2SrZnSb2", "space_group": "Pmc2_1", "property": "spin–orbit splittings at the band edges", "method": {"name": "r²SCAN with spin–orbit coupling", "program": "dft", "known_error": "In our tests on 11 semiconductors with no atom heavier than tellurium, r²SCAN's split-off energies were typically 5% under the measured ones (in Carrier and Wei, arXiv:cond-mat/0403409), while its gaps are usually too narrow, and its spin splittings have had only one test against measurement (Sakano et al., arXiv:1205.3005)."}, "notes": ["The bands, and so the gap, were made self-consistent with spin–orbit coupling, with no atom moved.", "The remaining notes are on the crystal's structure and ground state.", "The ground state's two gaps alone don't show whether spin–orbit coupling has inverted the bands.", "With spin–orbit coupling a gap in r²SCAN+rVV10 is usually too narrow, unless the bands are inverted, so it needn't be nearer the real one than the gap without."], "caution": "Some of these results are doubtful; see the notes after them.", "structure": {"cell": {"a": 4.673, "b": 8.836, "c": 7.993}, "sites": [["Na", "2a", 0, 0.158, 0], ["Na", "2b", 0.5, 0.077, 0.3244], ["Sr", "2a", 0, 0.4496, 0.3492], ["Zn", "2b", 0.5, 0.3204, 0.6994], ["Sb", "2a", 0, 0.1708, 0.6188], ["Sb", "2b", 0.5, 0.3739, 0.0658]], "relaxed_in": "r²SCAN+rVV10", "starting_structure": "a calculated one, made by putting other elements into a structure from the Materials Project or the Crystallography Open Database and relaxing it with the learned potential PET-OMat"}, "values": {"r²SCAN_gap_without_the_coupling_eV": 0.45, "r²SCAN_gap_with_the_coupling_eV": 0.29, "valence_top_at": "Γ", "conduction_bottom_at": "Γ", "valence_split_off_energy_eV": 0.59, "valence_spin_splitting_meV": 0, "valence_spin_splitting_coefficient_α_eV_Å": 0.08, "conduction_spin_splitting_meV": 0, "conduction_spin_splitting_coefficient_α_eV_Å": 0.29}, "ground_state": {"method": "r²SCAN+rVV10", "program": "dft", "energy_above_hull_meV_per_atom": 0, "magnetic_order": "none"}, "notes_on_the_results": {"notes": ["In so narrow a gap the coupling may have inverted the bands, which this calculation doesn't check.", "Without the coupling, the valence edge at Γ has three levels within 259 meV. With it, the second pair of levels there lies 150 meV lower than the first, and the third 699 meV lower. That fits one threefold level which the crystal field has split, with a split-off energy of 592 meV, though the levels' orbitals weren't examined.", "Without the coupling, the conduction edge isn't a threefold level that lies clear of the other bands, so it gets no split-off energy.", "Spins at the valence edge: the band's two branches lie within 1 meV of each other. Near Γ they part by 2αk, with a linear coefficient α of 0.08 eV Å along [0 1 0] and next to nothing across it. The spins turn the opposite way to k as k goes round the point, in Dresselhaus's pattern. Their component along any one axis makes up at most 84% of their squared length, with each direction of k weighted by its splitting squared. Rashba's pattern makes up 13% of the spins' squared length, with the same weights.", "Spins at the conduction edge: the band's two branches lie within 1 meV of each other. Near Γ they part by 2αk, with a linear coefficient α of 0.29 eV Å along [1 0 0], 0.21 along [0 1 0], and next to nothing at right angles to both. The spins circle round the point at right angles to k, in Rashba's pattern. Their component along any one axis makes up at most 66% of their squared length, with each direction of k weighted by its splitting squared. Rashba's pattern makes up 97% of the spins' squared length, with the same weights.", "The remaining notes are on the crystal's structure and ground state.", "In r²SCAN+rVV10, a gap as narrow as this crystal's is often half the real one, or less."]}, "run_times": {"this_property": ["r²SCAN single point, 2 runs (12 atoms): 14 s (45 k-points) and 27 s (128 k-points) on 4 vCPUs (Intel Xeon).", "r²SCAN single point with band energies (12 atoms, 72 k-points, bands at 102 k-points): 28 s on 16 vCPUs (Intel Xeon).", "r²SCAN single point with band energies (12 atoms, 72 k-points, bands at 4 k-points): 18 s on 4 vCPUs (Intel Xeon).", "r²SCAN+SOC single point with band energies (12 atoms, 54 k-points, with a search for the band edges over many further k-points): 1.9 min on 16 vCPUs (Intel Xeon).", "Together these used 42 vCPU-minutes."]}}